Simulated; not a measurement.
{"series": "Selective deposition: a molecule's loss from a layer of Si(nBu)(OH)₃ [butyltrihydroxysilane] on each surface, by H₂O [water]", "what_changes": "the surface", "about": "These values are gathered from the members' own records, and the series may have further members that aren't given here. A pair of members is compared in the methods that have both. The methods disagree on it if two put it in opposite orders, each by more than any stated margin, and it's otherwise too close to tell if one is within that margin. Signs are counted likewise. A percentage is null where the mean size is within the margin. Agreement between methods doesn't show that they're right.", "quantities": [{"quantity": "the energy of the fastest reaction's top, from the reactants, in eV", "methods_and_checks": ["Each member is the first loss from one small, full layer, of a molecule from its better-held half (or of the nearest pairs, for a disulfide). A molecule's going back as it came is left out of the losses by heat. Which sorts were searched depends on what lies near those molecules, such as a proton of the face's, so a difference between members may be their packings' doing. A lower path, or another reaction altogether, may exist. Plane-wave PAW DFT on slabs in the DFT code. Learned potentials proposed the structures, r²SCAN+rVV10 converged them, and any other method is a single point on those. Energies have no zero-point terms. The fastest of the searched reactions is taken for each member, by transition-state theory at 250 °C and 10 Pa, so its sort can change along the series. No rate can exceed the gas's collisions with a site. A star marks what is bound to the surface, and an amorphous face is one small patch, whose sites may not be typical. A product can fall back until its by-product leaves, or until a further step uses it up, which is assumed to take a second. An H atom that splits off an arriving molecule on a metal is assumed not to return. This method's transition states missed our check against measurements: r²SCAN+rVV10 put 18 of 19, mostly of small molecules on silicon and metals, lower against the gas than experiments do, and was off by 0.38 eV on average (76% of their mean size, or 3.7 decades in a rate at 250 °C), and rev-vdW-DF2 by 0.30 eV (59%). A second check judged r²SCAN+rVV10's mean errors by pass marks that we fixed beforehand. Its measurements are mostly of small molecules, and its desorptions mostly of weakly bound ones, near 200 K. The 55 free-energy barriers to desorption from metals were 22% off, mostly too high, which passes, but is no better than guessing one value for all (rev-vdW-DF2 was 30% off, mostly too low, and misses). Without Au and Ag r²SCAN+rVV10's error is 32%, which would miss. The 31 on bare oxides and graphite were 18% off, which passes (rev-vdW-DF2 was 29% off, and misses). The 20 prefactors of desorption were 1.5 decades off, mostly too high, which only just passes, but is no better than guessing one value for all. The 16 free-energy barriers to a first reaction on metals were 26% off, mostly too low, which misses (rev-vdW-DF2 was 26% off, mostly too low, and misses). The 14 free-energy barriers to a layer's decomposition on metals were 51% off, mostly too high, which misses, and is no better than guessing one value for all (rev-vdW-DF2 was 50% off, and misses). The worst was four times too high, in a perfect layer that left its fragments no free site, and 3 more layers gave no value. The 10 chances that a precursor reacts at a collision were 4.2 decades off, too high in 8, which misses, and is no better than guessing one value for all (rev-vdW-DF2 was 4.0 decades off, too high in 8, and misses). About half of those references are our estimates from the dose that saturates a face, whereas the calculation is for its best site. The 12 chances that H₂ or CH₄ reacts at a collision with a metal were 1.6 decades off, too high in 12, which passes (rev-vdW-DF2 was 1.0 decades off, too high in 10, and passes). The 43 full layers' densities were 27% off, which misses. On metals the outcome was right for 42 of 43 molecules that react on heating, and 18 of 27 that leave whole, which misses. Another 5 of its slowest cases hadn't ended. No rate was checked for a precursor of Mo, Ru or Hf, on a native oxide, or for any precursor on a layer. These are calculated steps on ideal slabs, and no forecast of whether or where a film grows, even where the methods agree. A rule that we built on such steps called 22 of 50 published cases of selective deposition rightly (44%), where always saying “no selectivity” gets 25."], "members": [{"member": "amorphous HfO₂ with 6.7 OH per nm²", "note": "C₄H₁₁O₃Si* + H₂O → Si(nBu)(OH)₃ + OH*. Another proposed path, which might be lower, came to nothing in DFT. A stretch of its way has no located saddle, and a higher one may lie there. In r²SCAN+rVV10 its products lie 1.10 eV above that top, which can matter more to its rate. The layer is crowded, in that its weakest molecule gains 1.0 eV less than a lone one in r²SCAN+rVV10. Any one molecule's loss can relieve that, so a fast loss may only thin the layer.", "rev-vdW-DF2": 0.23, "optB88-vdW": 0.15, "ωB97M-V": 0.31}, {"member": "amorphous SiO₂ with 4.1 OH per nm²", "note": "C₄H₁₁O₂Si* + H₂O → C₄H₁₂O₃Si + H*. In r²SCAN+rVV10 its products lie 0.27 eV above that top, which can matter more to its rate.", "r²SCAN+rVV10": 0.86, "rev-vdW-DF2": 0.84, "optB88-vdW": 0.85, "HSE06-D3(BJ)": 0.96, "ωB97M-V": 0.99}, {"member": "amorphous Si₃N₄ with 4.3 NH₂ and 4.3 NH per nm²", "note": "C₄H₁₁O₃Si* + H₂O → Si(nBu)(OH)₃ + OH*.", "r²SCAN+rVV10": 1.17, "rev-vdW-DF2": 1.2, "optB88-vdW": 1.16, "HSE06-D3(BJ)": 1.36, "ωB97M-V": 1.24}]}, {"quantity": "the fastest reaction's barrier from the bound molecule, in eV"}, {"quantity": "the fastest reaction's effective free-energy barrier G at 250 °C and 10 Pa, in eV, such that its rate for a site is (kT/h) exp(−G/kT)"}]}